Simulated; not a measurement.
{"formula": "Zr2MnAl", "space_group": "P4/mmm", "property": "magnetic ordering temperature, exchange couplings and magnons", "method": {"name": "r²SCAN linear response, with a classical Monte Carlo", "program": "The DFT code and UppASD 6.0.2"}, "notes": ["These values belong to the calculated collinear order, which may well not be the real one, and another order would have others.", "The spins are turned slightly, with all the electrons free to relax, and the energy is mapped on E = −Σ J e·e over pairs of unit vectors, so a positive J favours parallel spins.", "The Curie–Weiss temperature is much rougher than an ordering temperature, and can have the wrong sign where couplings compete.", "A coupling's neighbours are the number of such pairs that an atom of its first site has, on average.", "The remaining notes are on the crystal's structure and ground state.", "r²SCAN can give a metal moments that are too large, or that the real one lacks, and can choose the wrong order."], "caution": "Some of these results are doubtful; see the notes after them.", "structure": {"cell": {"a": 3.085, "c": 8.046}, "sites": [["Zr", "2g", 0, 0, 0.2475], ["Mn", "1c", 0.5, 0.5, 0], ["Al", "1d", 0.5, 0.5, 0.5]], "relaxed_in": "r²SCAN", "starting_structure": "a calculated one from the Alexandria database"}, "values": {"neel_temperature_K": 852, "mean_field_temperature_K": 1040, "curie_weiss_temperature_K": 793, "model_keeps_the_order": true, "magnon_bandwidth_meV": 235, "fastest_magnon_speed_km_per_s": 32, "mean_spins_with_what_they_induce_μB": {"Mn": 2.84}, "chief_couplings": [{"pair": "Mn–Mn", "distance_Å": 3.08, "neighbours": 4, "spins": "parallel", "J_meV": 29.5}, {"pair": "Mn–Mn", "distance_Å": 4.36, "neighbours": 4, "spins": "parallel", "J_meV": 10.5}, {"pair": "Mn–Mn", "distance_Å": 6.17, "neighbours": 4, "spins": "parallel", "J_meV": 13.7}, {"pair": "Mn–Mn", "distance_Å": 6.9, "neighbours": 8, "spins": "parallel", "J_meV": 3.2}, {"pair": "Mn–Mn", "distance_Å": 8.05, "neighbours": 2, "spins": "opposed", "J_meV": -5.2}, {"pair": "Mn–Mn", "distance_Å": 8.62, "neighbours": 8, "spins": "opposed", "J_meV": -1.1}, {"pair": "Mn–Mn", "distance_Å": 8.72, "neighbours": 4, "spins": "parallel", "J_meV": 1.9}]}, "ground_state": {"method": "r²SCAN", "program": "dft", "energy_above_hull_meV_per_atom": 103, "magnetic_order": "antiferromagnetic"}, "notes_on_the_results": {"notes": ["In this calculation it is a metal. The moment on Zr (0.41 μB) counts as induced, and not as a spin. Induced moments are by Hirshfeld's partitioning.", "All of one atom's couplings add up to: Mn +269 meV. In such a sum each counts as positive where it favours this order. The model fades them out between 12 and 24 Å, and each sum is of the faded ones, though the chief couplings are given whole. In the model, parallel spins lie 32 meV per spin above this order, with the structure held.", "In the model this order is stable against every small turn, so no spiral, canting or other order lies lower.", "The magnons are from linear spin-wave theory without anisotropy. The higher magnons would be broadened by the electrons' spin flips.", "The response is on a k-mesh of 768 points, with a smearing of 0.1 eV.", "A metal's distant couplings converge slowly. In our test on 142 metals of up to 16 atoms, by the force theorem, a k-mesh 1.5 times as fine, with the couplings faded out by 36 Å, changed the mean-field temperature by a median 1%. It changed those stiffnesses and magnon speeds that we would give as values by a median 3%, and one in ten by over 14%, and it reversed the order's stability against small turns in 9 of the metals.", "The remaining notes are on the crystal's structure and ground state.", "The crystal's relaxation moved far from the starting structure."]}, "run_times": {"this_property": ["r²SCAN single point (8 atoms, 98 k-points, spin-polarised, light settings): 7 s on 4 vCPUs (Intel Xeon).", "r²SCAN single point with exchange couplings (8 atoms, 768 k-points, spin-polarised): 4.7 min on 8 vCPUs (Intel Xeon).", "UppASD, classical Heisenberg Monte Carlo temperature scan with the model's ground state and spin waves (2 spins and 740 couplings per cell, supercells of some thousands of spins): 10 min on 2 vCPUs (AMD EPYC).", "Together these used 58 vCPU-minutes."]}}